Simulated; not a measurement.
{"formula": "C9H5AsS2", "space_group": "P2_1/c", "property": "spin–orbit splittings at the band edges", "method": {"name": "r²SCAN with spin–orbit coupling", "program": "dft", "known_error": "In our tests on 11 semiconductors with no atom heavier than tellurium, r²SCAN's split-off energies were typically 5% under the measured ones (in Carrier and Wei, arXiv:cond-mat/0403409), while its gaps are usually too narrow, and its spin splittings have had only one test against measurement (Sakano et al., arXiv:1205.3005)."}, "notes": ["The bands, and so the gap, were made self-consistent with spin–orbit coupling, with no atom moved.", "The crystal has an inversion, which with time reversal keeps every level twofold, so no band's spins are split.", "Coordinates of k are in the reciprocal axes of the conventional cell."], "caution": "The crystal's structure or ground state is in some doubt; see the notes after the results.", "values": {"r²SCAN_gap_without_the_coupling_eV": 1.77, "r²SCAN_gap_with_the_coupling_eV": 1.77, "valence_top_at": "near k = (0, 0.37, 0)", "conduction_bottom_at": "near k = (0.5, 0.42, 0)", "valence_spin_splitting_meV": 0, "valence_spin_splitting_coefficient_α_eV_Å": 0, "conduction_spin_splitting_meV": 0, "conduction_spin_splitting_coefficient_α_eV_Å": 0}, "structure": {"cell": {"a": 10.377, "b": 6.127, "c": 15.244, "beta": 118.55}, "sites": [["C", "4e", 0.0232, 0.1495, 0.1856], ["C", "4e", 0.087, 0.1532, 0.9368], ["C", "4e", 0.0959, 0.5497, 0.3945], ["C", "4e", 0.1651, 0.0644, 0.2314], ["C", "4e", 0.2029, 0.6365, 0.7028], ["C", "4e", 0.2417, 0.6391, 0.4446], ["C", "4e", 0.2907, 0.1677, 0.3112], ["C", "4e", 0.3377, 0.5113, 0.5202], ["C", "4e", 0.4162, 0.0523, 0.341], ["H", "4e", 0.0045, 0.1966, 0.713], ["H", "4e", 0.2702, 0.7066, 0.9235], ["H", "4e", 0.2848, 0.177, 0.8431], ["H", "4e", 0.4531, 0.5379, 0.5699], ["H", "4e", 0.4744, 0.5921, 0.1015], ["As", "4e", 0.0793, 0.6737, 0.1029], ["S", "4e", 0.2567, 0.2217, 0.035], ["S", "4e", 0.3887, 0.6861, 0.7738]], "relaxed_in": "r²SCAN+rVV10", "starting_structure": "a measured one from the Crystallography Open Database"}, "ground_state": {"method": "r²SCAN+rVV10", "program": "dft", "energy_above_hull_meV_per_atom": 274, "magnetic_order": "none"}, "notes_on_the_results": {"notes": ["Without the coupling, neither edge is a threefold level that lies clear of the other bands, so no split-off energy is given.", "The remaining notes are on the crystal's structure and ground state.", "In our tests on crystals of molecules, so narrow a gap in r²SCAN+rVV10 was typically 25 to 40% narrower than HSE06's, which may itself be too narrow."]}, "run_times": {"this_property": ["r²SCAN single point, 2 runs (68 atoms): 7 s (12 k-points) and 20 s (50 k-points) on 16 vCPUs (Intel Xeon).", "r²SCAN single point with band energies, 3 runs (68 atoms, 12 k-points): from 18 s (bands at 49 k-points) to 32 s (bands at 45 k-points) on 16 vCPUs, summing to 80 s.", "r²SCAN+SOC single point with band energies (68 atoms, 12 k-points, with a search for the band edges over many further k-points): 49 s on 16 vCPUs (Intel Xeon).", "Together these used 42 vCPU-minutes."]}}